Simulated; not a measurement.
{"formula": "Y2MgZn2", "space_group": "P4/mbm", "property": "optical response and colour of a metal", "method": {"name": "r²SCAN", "program": "dft", "known_error": "In our tests on 21 metals, its reflectance near 633 nm missed the measured one by 4 percentage points in the median, but by 19 to 28 in copper, TiN and AuAl₂, and in an earlier test by 38 in VN."}, "notes": ["The spectrum is that of independent particles, without local fields or spin–orbit coupling. The free electrons' damping isn't calculated, but taken as 0.1 eV. The transitions between bands are smeared by 0.1 eV, and their lifetimes, which would smooth peaks and dips, are left out.", "A reflectance is a flat surface's at normal incidence, and the colour is that of its mirror reflection in daylight. They and ε are means over polarisations. The film is free-standing and has that mean ε, and the sunlight is AM1.5G. The sphere is far smaller than the wavelength, and a value for a range is a mean over photon energy. The dip is the lowest clear local minimum from 390 to 750 nm, and its place is only rough.", "The lowest plasmon is taken as the first energy at which ε₁ rises through zero with an ε₂ under 2, or under 5 if that zero is sharp. The strongest peak of energy loss can lie far higher. Over 8 eV ε₁ often grazes zero, so the plasmon can be many eV wide, and another zero could have counted. Its energy hasn't been tested against measurement."], "values": {"unscreened_plasma_energy_of_free_electrons_eV": 3.42, "least_unscreened_plasma_energy_over_polarisations_eV": 2.64, "polarisation_of_plasmon_and_onset": "along c", "lowest_plasmon_eV": 12.72, "interband_onset_eV": null, "reflectance_percent": {"450 nm": 61, "550 nm": 54, "633 nm": 53, "650 nm": 53}, "permittivity_at_633_nm": {"ε1": -3.9, "ε2": 16}, "dip_in_reflectance": {"wavelength_nm": 720, "reflectance_percent": 51}, "interband_ε2": {"0.5 eV": 71, "0.75 eV": 54, "1 eV": 45, "1.25 eV": 21, "1.5 eV": 11, "2 eV": 15, "3 eV": 6.0, "5 eV": 6.0}, "plasmonic_quality_−ε1/ε2_at_633_nm": 0.25, "colour_CIELAB": {"L*": 79, "a*": 2, "b*": -6, "C*": 6}, "sunlight_absorbed_by_an_opaque_piece_percent": 38, "daylight_through_a_10_nm_film_percent": 31, "width_of_hyperbolic_range_eV": 0.0, "absorption_of_a_small_sphere_in_water_um2_per_um3": {"400 to 700 nm": 27, "700 to 1350 nm": 7.2}, "mean_interband_ε2_from_800_to_2500_nm": 39}, "structure": {"cell": {"a": 7.694, "c": 3.931}, "sites": [["Y", "4g", 0.1695, 0.6695, 0], ["Mg", "2b", 0, 0, 0.5], ["Zn", "4h", 0.3753, 0.8753, 0.5]], "relaxed_in": "r²SCAN", "starting_structure": "a calculated one from the Alexandria database"}, "ground_state": {"method": "r²SCAN", "program": "dft", "energy_above_hull_meV_per_atom": 5, "magnetic_order": "none"}, "notes_on_the_results": {"notes": ["The free electrons' plasma energy is 3.42 eV (2.6 across c and 4.6 along c). The plasmon is given for light polarised along c, where the crystal conducts best. That polarisation's ε₁ first rises through zero at 1.99 eV, but with an ε₂ of 9.1 that is too damped to count as a plasmon. The lowest zero that is sharp, or has little loss, is the plasmon at 12.72 eV.", "Up to 8 eV, the mean ε₂ of the transitions between bands has local peaks of 16 at 1.9 eV and 9.2 at 4.4 eV. For light polarised along c, the ε₂ of the transitions between bands is already over 1 at 0.3 eV, the lowest energy that is looked at, so no onset is given. A clear window, in which it stays under 1 just above the plasmon, is looked for only where the plasmon lies under 5 eV.", "At 633 nm, by axis, ε is −5.5 + 19i across c and −0.53 + 8.6i along c. Depending on the polarisation, it reflects 59% across c and 41% along c, a contrast of 18 points.", "Between 0.5 and 5 eV, a small sphere of it in water absorbs with its most prominent peak at 3.40 eV, where its cross-section for each volume is 71 μm² per μm³ and ε is −1.2 + 3.7i for the polarisation that absorbs most. The sphere's plasmon needs ε₁ near −3.5 and a small ε₂.", "From 2.00 eV to 2.22 eV, ε₁ is negative for one polarisation and positive for another, and that is the widest of several such stretches. But to count as hyperbolic it has to be larger in size than ε₂ in both, and no such range is 0.05 eV wide. Within that stretch it comes nearest at 2.08 eV, where ε is −6.7 + 16i across c and 0.77 + 11i along c."]}, "run_times": {"this_property": ["r²SCAN single point with independent-particle optics (10 atoms, 252 k-points, 63-point k-mesh for the optics, 144 bands, k·p interpolation between the k-points): 41 s on 4 vCPUs (AMD EPYC)."]}}